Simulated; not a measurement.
{"formula": "LiPrO2", "space_group": "P2_1/c", "property": "point defect", "of": {"defect": "Mg on Pr's site"}, "method": {"name": "r²SCAN supercell at one k-point, searched from several starting structures in PBEsol, corrected for its size, and set against HSE06's band edges", "program": "VASP 6.6.1, with our DFT code for the band edges and the permittivity, and pydefect 0.10.1 for the correction", "known_error": "Twenty-four acceptors' levels were 0.26 eV from measured ones on average, and mostly too deep, and localised holes were up to 0.8 eV too deep; formation energies were 0.5 eV off for Schottky and Frenkel pairs, nearly all in halides, and a like calculation of neutral oxygen vacancies was 0.8 eV off."}, "notes": ["Charges from +1 to −1 were calculated, in a supercell of 64 atoms whose images lie 9.5 Å apart. There, at one mean-value k-point, away from Γ, VASP relaxed eleven defect structures with PBEsol, and then, with r²SCAN, the best at each charge that the defect held. A relaxation stops, often at its first step in the second functional, once it is predicted to gain under 4 meV more in the first or 8 meV in the second, and that gain is counted. One that runs out of steps may have up to 50 meV left. The size correction (after Kumagai and Oba) uses a static permittivity of 15.1 to 19.5 by axis.", "Aligned by the mean electrostatic potential, HSE06's valence-band top lies 0.74 eV below r²SCAN's, and its conduction-band bottom 0.22 eV above r²SCAN's, whose gap is 3.99 eV with the supercell's settings. The 4f electrons of Pr are held in the core, so any band edge, level or trapping that they would bring is left out. Unless it is said below, a deep level stays put while those edges move, so its depth changes by that edge's shift.", "The competing phases have Pr only as trivalent, so a real phase with another valence could raise the defect's least cost.", "A real Pr ion may take a hole itself, and turn tetravalent, so a state or level that has holes on other atoms may not be real.", "The remaining notes are on the crystal's structure and ground state.", "Pr is calculated as trivalent, with its 4f electrons held in the core, so their moment and levels are left out. Its PAW file is pslibrary's, regenerated with an added f projector that was set by agreement with VASP.", "Pr's filled 4f level can really lie above the anions' bands, and narrow the gap greatly.", "The gap in r²SCAN is usually too narrow, unless a real 4f level lies inside it."], "caution": "Some of these results are doubtful; see the notes after them.", "values": {"host_band_gap_eV": 4.96, "stable_charges": [1, 0, -1], "transition_levels": [{"charges": "+1/0", "above_valence_band_eV": null, "below_conduction_band_eV": null}, {"charges": "0/-1", "above_valence_band_eV": 0.83, "below_conduction_band_eV": 4.13, "kind": "hole localised at the defect"}], "formation_energy_with_fermi_level_at_valence_band_top_eV": {"+1": 2.0, "0": 2.49, "-1": 3.31}, "formation_energy_with_fermi_level_in_mid_gap_eV": 0.83, "growth_for_these_energies": {"favours_the_defect": "most", "chemical_potentials_from_elements_at_0_K_eV": {"Mg": -4.85, "Pr": -7.25}, "in_equilibrium_with": ["O₂ gas at 1000 K and 1 bar", "solid Li₂O from the Materials Project", "solid MgO from the Materials Project"]}, "unpaired_electrons_outside_4f_shells": {"+1": 0, "0": 1, "-1": 0}, "capture_of_a_carrier": {"charge_before": 0, "captures": "electron", "zero_phonon_line_eV": 4.13, "relaxation_energy_eV": 1.33, "mean_phonon_energy_meV": 53, "huang_rhys_factor": 25.0, "classical_barrier_to_nonradiative_capture_eV": 1.48, "emission_peak_if_radiative_eV": 2.8, "emission_width_at_300_K_eV": 0.71}}, "structure": {"cell": {"a": 5.813, "b": 6.146, "c": 5.827, "beta": 102.26}, "sites": [["Li", "4e", 0.1638, 0.1418, 0.1888], ["Pr", "4e", 0.2989, 0.57, 0.1984], ["O", "4e", 0.0733, 0.6305, 0.7961], ["O", "4e", 0.4084, 0.2386, 0.9838]], "relaxed_in": "r²SCAN", "starting_structure": "a calculated one from the Materials Project"}, "ground_state": {"method": "r²SCAN", "program": "our DFT code", "energy_above_hull_meV_per_atom": 0, "magnetic_order_without_4f_moments": "none"}, "notes_on_the_results": {"notes": ["The level (+1/0) isn't settled, since if the localised hole comes out too deep, it comes out too near the valence band. The crossing (+1/−1) doesn't depend on that, and lies 0.65 eV above the valence-band top. At the level (0/−1) the hole is localised on a pair of O that were 2.76 Å apart. Its energy is taken from the orbital that it empties, in the distorted cell with that orbital filled, since r²SCAN would spread it out, and moves with the valence-band top from r²SCAN to HSE06.", "At a charge of −1, it has 4 O at 2.04 to 2.14 Å, where Pr had 7 O at 2.40 to 2.54 Å and 1 Li at 2.74 Å (of which 1 Li is now 3.01 Å away and 3 O are now 2.87 to 3.18 Å away), and lies 0.6 Å off the site. At a charge of +1, it has 6 O at 2.00 to 2.57 Å and 1 Li at 2.69 Å, where Pr had 7 O at 2.40 to 2.54 Å and 1 Li at 2.74 Å (of which 1 O is now 3.10 Å away), and lies 0.6 Å off the site, and one O atom has moved 1.5 Å off its site, and two O have formed a bond of 1.53 Å. At a charge of 0 the defect has the localised hole. It is shared by two O, which close from 2.76 to 2.39 Å and hold 48% and 37% of its orbital.", "At a charge of 0 the defect can capture an electron from the conduction-band bottom, which frees 4.13 eV. The atoms then move, by 2.8 amu^½ Å in mass-weighted distance, and give 1.33 eV to phonons, so the emission peaks at 2.80 eV. Of that relaxation, 0.37 eV is the correction for the cell's size, mostly for the ions' polarisation beyond it. The motion and its forces are only those within the cell. By the forces that set off that motion, the phonons' mean energy is 53 meV, and so the Huang–Rhys factor is 25. That makes the band 0.63 eV wide at half its height in the cold, and 0.71 eV at 300 K. The two states' parabolas cross 1.5 eV up, which is the classical barrier to capture without light. Any error in HSE06's gap passes into these energies. Stiff modes rule the phonons' mean energy, so the Huang–Rhys factor is a lower bound. The electron is taken from its band's edge, though by this method it first traps itself in this crystal, by perhaps 0.24 eV, which would lower the zero-phonon line by as much. In our tests in GaN, this method's emission peaks were 0.15 to 0.9 eV too low.", "By this method a hole also traps itself in the perfect crystal, by 0.27 eV, so no more than the rest of its depth binds it to the defect.", "These numbers aren't settled, and are only for information. Counted from the valence-band top, the runs put the level (+1/0) at 0.48 eV.", "O₂ is taken as no richer than at 1000 K and 1 bar, and all else is at 0 K. With the Fermi level less than 1.64 eV below the conduction-band bottom its energy is below zero, so it would form until it had pushed the Fermi level back.", "The charge 0 is stable by only 0.17 eV, which is within this method's error, so it may not be stable at all. This Mg has no valence electron left to give once the defect's charge is −1, so at +1 the further holes are on the host's atoms. Only the nearest neighbours are listed, so longer bonds may be left out. HSE06 often makes so wide a gap too narrow, by a few tenths of an eV or, in the widest, by over 2 eV, so levels may lie further from one edge or both than is given, and one just inside the true gap may be missed. The edges' error also passes into the formation energies of charged states, and of those with a shallow or localised carrier.", "The remaining notes are on the crystal's structure and ground state.", "Learned potentials relaxed some other structures of this formula and put them higher, and DFT didn't calculate them, so one may still be lower."]}, "run_times": {"this_property": ["Our DFT code, r²SCAN single point (16 atoms, 48 k-points): 10 s on 4 vCPUs (AMD EPYC).", "Our DFT code, HSE06 single point with band energies (16 atoms, 30 k-points, bands at 3 k-points): 73 s on 16 vCPUs (AMD EPYC).", "Our DFT code, r²SCAN single point with band energies (16 atoms, 90 k-points, bands at 4 k-points): 12 s on 4 vCPUs (AMD EPYC).", "Our DFT code, r²SCAN DFPT Γ-point phonons, permittivity and Born charges with their ground state (16 atoms, 48 k-points, 4×4×4 k-mesh for the field's response in a reduced basis, 128-point k-mesh for the sum of the electric susceptibility): 4.5 min on 16 vCPUs (AMD EPYC).", "pydefect, finite-size charge corrections, 24 runs: 2 to 3 s each on 4 vCPUs (AMD EPYC), summing to 54 s.", "Its runs, timed or not, include those on the perfect crystal, and any on an element, but not those behind its hull of competing phases."]}}